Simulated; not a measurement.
{"series": "Crystals in Cmcm with 2 B and 2 X in the primitive cell: Hall coefficients", "what_changes": "the element X, and at times its site or the structure's type", "about": "These values are gathered from the members' own records, and the series may have further members that aren't given here. A pair of members is compared in the methods that have both. The methods disagree on it if two put it in opposite orders, each by more than any stated margin, and it's otherwise too close to tell if one is within that margin. Signs are counted likewise. A percentage is null where the mean size is within the margin. Agreement between methods doesn't show that they're right.", "quantities": [{"quantity": "the mean weak-field Hall coefficient at 295 K, for equal mean free paths, in 1e-10 m³/C", "methods_and_checks": ["Plane-wave PAW DFT, on perfect crystals at zero pressure, some of which may really be disordered, or stable only at another pressure or temperature. The main method is r²SCAN. Every method takes the main one's 0 K lattice. The transport is semiclassical, and the scattering isn't calculated: all states are assumed to have equal paths. The mean is a third of the Hall tensor's trace, and is negative for electrons. Our Hall coefficients missed their lab check, which was fixed beforehand for equal paths. In 15 nonmagnetic compounds at room temperature, two of them silicides and none an aluminide, the main method's differed from the measured ones by a median 59%, with one sign wrong, and 5 of 14 elements' signs were wrong too. For equal times the compounds' differed by 57%, with no sign wrong. With the phonons' own scattering they differed by 39%, with no sign wrong, in the 14 that gave a value. Most of the measurements are of films or were read off figures, and three doubtful ones were left out. Other studies of three of our worst misses, which we looked for only afterwards, differ from those used by up to tenfold and lie nearer to ours, so these figures may overstate our errors up to twofold."], "members": [{"member": "VB (Cmcm)", "r²SCAN": -6.0, "PBEsol": -5.47, "LAK": -6.27, "HSE06": -7.27}, {"member": "NiB (Cmcm)", "note": "In HSE06 the program warned of a possible lower state, with a gap or unpaired spins, though true metals can get that warning too. None was searched for.", "r²SCAN": 1.53, "PBEsol": 1.59, "LAK": 1.5, "HSE06": 1.27}, {"member": "NbB (Cmcm)", "r²SCAN": -5.84, "PBEsol": -5.64, "LAK": -5.98, "HSE06": -6.07, "r²SCAN with spin–orbit coupling": -5.9}, {"member": "MoB (Cmcm)", "note": "In HSE06 the program warned of a possible lower state, with a gap or unpaired spins, though true metals can get that warning too. None was searched for.", "r²SCAN": -0.865, "PBEsol": -0.959, "LAK": -0.791, "HSE06": -0.727, "r²SCAN with spin–orbit coupling": -0.856}, {"member": "TaB (Cmcm)", "r²SCAN": -6.25, "PBEsol": -5.99, "LAK": -6.46, "HSE06": -6.46, "r²SCAN with spin–orbit coupling": -7.33}, {"member": "WB (Cmcm)", "note": "In HSE06 the program warned of a possible lower state, with a gap or unpaired spins, though true metals can get that warning too. None was searched for.", "r²SCAN": -0.846, "PBEsol": -0.967, "LAK": -0.706, "HSE06": -0.693, "r²SCAN with spin–orbit coupling": -0.792}], "agreement": {"margin": 0.05, "all methods": {"on_each_member's_sign": {"agree": 6, "disagree": 0}, "on_each_pair's_order": {"agree": 12, "disagree": 2, "too_close_to_tell": 1}}, "PBEsol against r²SCAN": {"on_each_member's_sign": {"agree": 6, "disagree": 0}, "on_each_pair's_order": {"agree": 13, "disagree": 1, "too_close_to_tell": 1}, "mean_difference": 0.139, "mean_absolute_difference_as_percent_of_the_mean_size": 5.9, "mean_absolute_difference_in_changes_between_members_as_percent_of_their_mean_size": 7.5}, "LAK against r²SCAN": {"on_each_member's_sign": {"agree": 6, "disagree": 0}, "on_each_pair's_order": {"agree": 14, "disagree": 0, "too_close_to_tell": 1}, "mean_difference": -0.0727, "mean_absolute_difference_as_percent_of_the_mean_size": 4.1, "mean_absolute_difference_in_changes_between_members_as_percent_of_their_mean_size": 5.1}, "HSE06 against r²SCAN": {"on_each_member's_sign": {"agree": 6, "disagree": 0}, "on_each_pair's_order": {"agree": 13, "disagree": 1, "too_close_to_tell": 1}, "mean_difference": -0.28, "mean_absolute_difference_as_percent_of_the_mean_size": 10.6, "mean_absolute_difference_in_changes_between_members_as_percent_of_their_mean_size": 14.0}, "r²SCAN with spin–orbit coupling against r²SCAN": {"on_each_member's_sign": {"agree": 4, "disagree": 0}, "on_each_pair's_order": {"agree": 5, "disagree": 0, "too_close_to_tell": 1}, "mean_difference": -0.269, "mean_absolute_difference_as_percent_of_the_mean_size": 8.7, "mean_absolute_difference_in_changes_between_members_as_percent_of_their_mean_size": 16.4}}}, {"quantity": "the mean weak-field Hall coefficient at 295 K, for equal relaxation times, in 1e-10 m³/C", "methods_and_checks": ["Plane-wave PAW DFT, on perfect crystals at zero pressure, some of which may really be disordered, or stable only at another pressure or temperature. The main method is r²SCAN. Every method takes the main one's 0 K lattice. The transport is semiclassical, and the scattering isn't calculated: all states are assumed to have equal times. The mean is a third of the Hall tensor's trace, and is negative for electrons. Our Hall coefficients missed their lab check, which was fixed beforehand for equal paths. In 15 nonmagnetic compounds at room temperature, two of them silicides and none an aluminide, the main method's differed from the measured ones by a median 59%, with one sign wrong, and 5 of 14 elements' signs were wrong too. For equal times the compounds' differed by 57%, with no sign wrong. With the phonons' own scattering they differed by 39%, with no sign wrong, in the 14 that gave a value. Most of the measurements are of films or were read off figures, and three doubtful ones were left out. Other studies of three of our worst misses, which we looked for only afterwards, differ from those used by up to tenfold and lie nearer to ours, so these figures may overstate our errors up to twofold."], "members": [{"member": "VB (Cmcm)", "r²SCAN": -6.68, "PBEsol": -6.05, "LAK": -7.04, "HSE06": -8.06}, {"member": "NiB (Cmcm)", "note": "In HSE06 the program warned of a possible lower state, with a gap or unpaired spins, though true metals can get that warning too. None was searched for.", "r²SCAN": 1.79, "PBEsol": 1.88, "LAK": 1.76, "HSE06": 1.43}, {"member": "NbB (Cmcm)", "r²SCAN": -5.89, "PBEsol": -5.68, "LAK": -6.05, "HSE06": -6.09, "r²SCAN with spin–orbit coupling": -5.85}, {"member": "MoB (Cmcm)", "note": "In HSE06 the program warned of a possible lower state, with a gap or unpaired spins, though true metals can get that warning too. None was searched for.", "r²SCAN": -1.22, "PBEsol": -1.24, "LAK": -1.2, "HSE06": -1.14, "r²SCAN with spin–orbit coupling": -1.2}, {"member": "TaB (Cmcm)", "r²SCAN": -6.54, "PBEsol": -6.25, "LAK": -6.87, "HSE06": -6.72, "r²SCAN with spin–orbit coupling": -6.95}, {"member": "WB (Cmcm)", "note": "In HSE06 the program warned of a possible lower state, with a gap or unpaired spins, though true metals can get that warning too. None was searched for.", "r²SCAN": -1.26, "PBEsol": -1.28, "LAK": -1.25, "HSE06": -1.22, "r²SCAN with spin–orbit coupling": -1.27}], "agreement": {"margin": 0.05, "all methods": {"on_each_member's_sign": {"agree": 6, "disagree": 0}, "on_each_pair's_order": {"agree": 13, "disagree": 1, "too_close_to_tell": 1}}, "PBEsol against r²SCAN": {"on_each_member's_sign": {"agree": 6, "disagree": 0}, "on_each_pair's_order": {"agree": 13, "disagree": 1, "too_close_to_tell": 1}, "mean_difference": 0.197, "mean_absolute_difference_as_percent_of_the_mean_size": 5.4, "mean_absolute_difference_in_changes_between_members_as_percent_of_their_mean_size": 6.8}, "LAK against r²SCAN": {"on_each_member's_sign": {"agree": 6, "disagree": 0}, "on_each_pair's_order": {"agree": 14, "disagree": 0, "too_close_to_tell": 1}, "mean_difference": -0.142, "mean_absolute_difference_as_percent_of_the_mean_size": 3.9, "mean_absolute_difference_in_changes_between_members_as_percent_of_their_mean_size": 4.8}, "HSE06 against r²SCAN": {"on_each_member's_sign": {"agree": 6, "disagree": 0}, "on_each_pair's_order": {"agree": 14, "disagree": 0, "too_close_to_tell": 1}, "mean_difference": -0.333, "mean_absolute_difference_as_percent_of_the_mean_size": 9.6, "mean_absolute_difference_in_changes_between_members_as_percent_of_their_mean_size": 13.5}, "r²SCAN with spin–orbit coupling against r²SCAN": {"on_each_member's_sign": {"agree": 4, "disagree": 0}, "on_each_pair's_order": {"agree": 5, "disagree": 0, "too_close_to_tell": 1}, "mean_difference": -0.09, "mean_absolute_difference_as_percent_of_the_mean_size": 3.2, "mean_absolute_difference_in_changes_between_members_as_percent_of_their_mean_size": 6.7}}}, {"quantity": "the mean weak-field Hall coefficient at 295 K, for the phonons' own scattering, in 1e-10 m³/C", "methods_and_checks": ["Plane-wave PAW DFT, on perfect crystals at zero pressure, some of which may really be disordered, or stable only at another pressure or temperature. The main method is r²SCAN. The linearised Boltzmann equation was solved at 295 K, at each functional's own 0 K lattice and without spin–orbit coupling, with harmonic phonons and their couplings from density-functional perturbation theory. It leaves out thermal expansion, anharmonicity, defects and all other scattering. The mean is a third of the Hall tensor's trace, and is negative for electrons. Our Hall coefficients missed their lab check, which was fixed beforehand for equal paths. In 15 nonmagnetic compounds at room temperature, two of them silicides and none an aluminide, the main method's differed from the measured ones by a median 59%, with one sign wrong, and 5 of 14 elements' signs were wrong too. For equal times the compounds' differed by 57%, with no sign wrong. With the phonons' own scattering they differed by 39%, with no sign wrong, in the 14 that gave a value. Most of the measurements are of films or were read off figures, and three doubtful ones were left out. Other studies of three of our worst misses, which we looked for only afterwards, differ from those used by up to tenfold and lie nearer to ours, so these figures may overstate our errors up to twofold."], "members": [{"member": "VB (Cmcm)", "r²SCAN": -6.27, "PBEsol": -5.38, "RPBE": -5.83}, {"member": "NiB (Cmcm)", "note": "In HSE06 the program warned of a possible lower state, with a gap or unpaired spins, though true metals can get that warning too. None was searched for.", "r²SCAN": 2.17, "PBEsol": 2.17, "RPBE": 2.15}, {"member": "NbB (Cmcm)", "r²SCAN": -5.16, "PBEsol": -4.81, "RPBE": -5.09}, {"member": "MoB (Cmcm)", "note": "In HSE06 the program warned of a possible lower state, with a gap or unpaired spins, though true metals can get that warning too. None was searched for.", "r²SCAN": -1.1, "PBEsol": -1.1, "RPBE": -1.15}, {"member": "TaB (Cmcm)", "r²SCAN": -5.83, "PBEsol": -5.41, "RPBE": -5.82}, {"member": "WB (Cmcm)", "note": "In HSE06 the program warned of a possible lower state, with a gap or unpaired spins, though true metals can get that warning too. None was searched for.", "r²SCAN": -1.15, "PBEsol": -1.16, "RPBE": -1.2}], "agreement": {"margin": 0.05, "all methods": {"on_each_member's_sign": {"agree": 6, "disagree": 0}, "on_each_pair's_order": {"agree": 13, "disagree": 0, "too_close_to_tell": 2}}, "PBEsol against r²SCAN": {"on_each_member's_sign": {"agree": 6, "disagree": 0}, "on_each_pair's_order": {"agree": 13, "disagree": 0, "too_close_to_tell": 2}, "mean_difference": 0.275, "mean_absolute_difference_as_percent_of_the_mean_size": 7.7, "mean_absolute_difference_in_changes_between_members_as_percent_of_their_mean_size": 10.1}, "RPBE against r²SCAN": {"on_each_member's_sign": {"agree": 6, "disagree": 0}, "on_each_pair's_order": {"agree": 13, "disagree": 0, "too_close_to_tell": 2}, "mean_difference": 0.0667, "mean_absolute_difference_as_percent_of_the_mean_size": 3.0, "mean_absolute_difference_in_changes_between_members_as_percent_of_their_mean_size": 4.7}}}, {"quantity": "the transverse magnetoresistance at 295 K, in 10 T and for a path of 10 nm, in %", "methods_and_checks": ["Plane-wave PAW DFT, on perfect crystals at zero pressure, some of which may really be disordered, or stable only at another pressure or temperature. The main method is r²SCAN. Every method takes the main one's 0 K lattice. The transport is semiclassical, and the scattering isn't calculated: all states are assumed to have equal paths. It's a mean over three axes at right angles, and has no lab check."], "members": [{"member": "VB (Cmcm)", "r²SCAN": 1.4, "PBEsol": 1.3, "LAK": 1.4, "HSE06": 1.6}, {"member": "NiB (Cmcm)", "note": "In HSE06 the program warned of a possible lower state, with a gap or unpaired spins, though true metals can get that warning too. None was searched for.", "r²SCAN": 0.69, "PBEsol": 0.77, "LAK": 0.72, "HSE06": 0.66}, {"member": "NbB (Cmcm)", "r²SCAN": 1.3, "PBEsol": 1.3, "LAK": 1.3, "HSE06": 1.3, "r²SCAN with spin–orbit coupling": 1.3}, {"member": "MoB (Cmcm)", "note": "In HSE06 the program warned of a possible lower state, with a gap or unpaired spins, though true metals can get that warning too. None was searched for.", "r²SCAN": 0.77, "PBEsol": 0.84, "LAK": 0.74, "HSE06": 0.74, "r²SCAN with spin–orbit coupling": 0.77}, {"member": "TaB (Cmcm)", "r²SCAN": 1.4, "PBEsol": 1.3, "LAK": 1.4, "HSE06": 1.5, "r²SCAN with spin–orbit coupling": 1.3}, {"member": "WB (Cmcm)", "note": "In HSE06 the program warned of a possible lower state, with a gap or unpaired spins, though true metals can get that warning too. None was searched for.", "r²SCAN": 0.84, "PBEsol": 0.88, "LAK": 0.82, "HSE06": 0.81, "r²SCAN with spin–orbit coupling": 0.72}], "agreement": {"margin": 0.01, "all methods": {"on_each_member's_sign": {"agree": 6, "disagree": 0}, "on_each_pair's_order": {"agree": 11, "disagree": 1, "too_close_to_tell": 3}}, "PBEsol against r²SCAN": {"on_each_member's_sign": {"agree": 6, "disagree": 0}, "on_each_pair's_order": {"agree": 12, "disagree": 0, "too_close_to_tell": 3}, "mean_difference": -0.00167, "mean_absolute_difference_as_percent_of_the_mean_size": 6.1, "mean_absolute_difference_in_changes_between_members_as_percent_of_their_mean_size": 24.6}, "LAK against r²SCAN": {"on_each_member's_sign": {"agree": 6, "disagree": 0}, "on_each_pair's_order": {"agree": 14, "disagree": 0, "too_close_to_tell": 1}, "mean_difference": -0.00333, "mean_absolute_difference_as_percent_of_the_mean_size": 1.3, "mean_absolute_difference_in_changes_between_members_as_percent_of_their_mean_size": 6.1}, "HSE06 against r²SCAN": {"on_each_member's_sign": {"agree": 6, "disagree": 0}, "on_each_pair's_order": {"agree": 14, "disagree": 0, "too_close_to_tell": 1}, "mean_difference": 0.035, "mean_absolute_difference_as_percent_of_the_mean_size": 6.1, "mean_absolute_difference_in_changes_between_members_as_percent_of_their_mean_size": 26.6}, "r²SCAN with spin–orbit coupling against r²SCAN": {"on_each_member's_sign": {"agree": 4, "disagree": 0}, "on_each_pair's_order": {"agree": 4, "disagree": 1, "too_close_to_tell": 1}, "mean_difference": -0.055, "mean_absolute_difference_as_percent_of_the_mean_size": 5.1, "mean_absolute_difference_in_changes_between_members_as_percent_of_their_mean_size": 19.6}}}]}